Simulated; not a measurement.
{"material": "amorphous HfAl₂O₅", "defect": "C in place of O", "method": "These results are calculated by density functional theory, in the hybrid HSE06 unless a key names another functional. The film is modelled by 6 periodic cells, with no surface, which were chosen from 8 for a low energy and a wide gap. First the learned potential PET-MAD-S 1.6 quenched them from the melt at about 70 K/ps, with springs to keep hot anions from pairing. r²SCAN then aged each by keeping whichever of over 100 local disturbances lowered it, and r²SCAN+rVV10 relaxed it to zero stress. Plain r²SCAN then relaxed its atoms once more. Each site is a random O atom of a cell. The film only relaxes about the defect, and isn't melted or annealed with it, so an impurity that was there during growth may be bonded otherwise. Our plane-wave PAW DFT code relaxed each charge at fixed volume and spin, first in r²SCAN (500 eV) from distorted starts and from the neighbouring charges' structures, and then in HSE06 (450 eV) from the best of those, at the k-point (¼, ¼, ¼), with Γ too for the band edges. Spin–orbit coupling and zero-point motion are left out. Charged cells have Kumagai and Oba's correction, and vertical levels that of Gake et al., both in our own code, with the film's dielectric constants from perturbation theory in r²SCAN, at Γ in one to three of its cells.", "known_error": "In our tests, mostly on vacancies, H and main-group guests in oxides and nitrides, a site's thermodynamic level in HSE06 moved by 0.05 eV in VASP at the same structures (root mean square), by 0.2 in a cell four times as large, and by 0.2 with 60% more starts, which moved a mean of six sites by 0.1. Most hardly moved, and a few by 1 eV or more. Those starts moved HSE06's vertical levels by 0.4 eV, and formation energies in both HSE06 and r²SCAN by 0.2, apart from two sites in Si₃N₄. Where we compared them, HSE06's gaps of such cells lay from about 1.5 eV under measured ones (SiO₂ and AlN) to about 1 over (Nb₂O₅), so whether a level near an edge is in a real film's gap isn't settled.", "check_against_measurements": "In HSE06, eleven vertical levels in amorphous oxides were 0.9 eV from measured absorption, photoemission and detrapping energies (root mean square), which misses our bar of 0.6, though an absorption also has the attraction that these leave out. The error in a change was 1.2 eV, against 2.1 for predicting none. HSE06's thermodynamic levels in two silicate glasses failed against redox potentials in melts: under 80% of pairs were in order, and changes were worse than predicting none. A melt compensates each charge and these cells don't, and the errors follow the defect's charge, by about 1 eV for each unit.", "definitions": "A level is the Fermi level at which two relaxed charges are equal in energy, whatever barrier lies between them. A vertical level keeps the atoms of its first charge, and has no attraction between electron and hole. Each method's edges are its own highest filled and lowest empty levels of the same cell with nothing added. They can be tail states, and they and the film's own traps can lie on the miscoordinated atoms that a fast quench leaves. U is the level at which a charge gains an electron less that at which it loses one. It is given only at sites where every carrier is on or beside the defect, so its mean needn't be the difference of the mean levels. A carrier counts as spread if under about half of it lies in a sphere of 15 atoms' volume. So small a cell can't hold a shallow, hydrogen-like state. A state with no unpaired electron is spin-restricted. Each method has its own state of each charge, which is the lowest that it found, except that one with a spread carrier has to be 0.7 eV lower to count, and one with a carrier trapped elsewhere 0.5 eV. Charges that weren't tried can be lower, as the film itself can trap further carriers. A bond is any contact within 0.45 Å of the covalent radii's sum that no third atom bridges at over 80°. Formation energies have the Fermi level at the method's own valence edge, and exchange atoms with graphite and O₂ molecules. They leave out what the glass itself gained, where undoing the defect shows a gain. An atom's spin or share is that in its Voronoi cell.", "charges_tried": ["+2", "+1", "0", "−1", "−2"], "site": "3 of 6", "place_angstrom": [2.73, 9.84, 9.73], "bonds_of_the_O_that_was_there_in_r2scan": "Al at 1.78, Al at 1.83, Hf at 2.03 Å", "the_host_cells_atoms_by_number_of_bonds_in_r2scan": {"Al": {"4": 9, "5": 15, "6": 4}, "Hf": {"6": 4, "7": 8, "8": 2}, "O": {"2": 1, "3": 47, "4": 22}}, "structure_before_relaxing_made_from_the_r2scan_host": {"lattice_angstrom": [[10.481, 0.263, -0.038], [0.264, 10.59, -0.136], [-0.039, -0.135, 10.837]], "positions_angstrom": {"Al1": [2.54, 3.18, 4.39], "Al2": [7.61, 3.88, 3.61], "Al3": [4.09, 4.8, 6.17], "Al4": [2.14, 8.14, 10.09], "Al5": [4.67, 5.15, 3.28], "Al6": [9.76, 1.92, 10.57], "Al7": [1.59, 0.49, 8.94], "Al8": [3.72, 10.26, 3.5], "Al9": [9.7, 6.68, 6.04], "Al10": [6.31, 9.16, 2.06], "Al11": [3.95, 3.42, 10.56], "Al12": [9.69, 4.06, 1.84], "Al13": [10.24, 7.91, 8.89], "Al14": [7.59, 6.3, 1.47], "Al15": [4.96, 1.39, 8.42], "Al16": [0.6, 8.87, 3.81], "Al17": [2.54, 2.82, 7.79], "Al18": [7.03, 5.8, 5.54], "Al19": [2.71, 5.88, 8.88], "Al20": [3.35, 7.82, 2.44], "Al21": [9.65, 8.5, 0.91], "Al22": [8.26, 8.24, 3.76], "Al23": [1.1, 8.61, 6.72], "Al24": [0.82, 0.79, 4.53], "Al25": [1.73, 5.48, 1.15], "Al26": [1.81, 6.0, 4.28], "Al27": [3.59, 10.35, 6.35], "Al28": [10.05, 3.88, 5.13], "Hf29": [7.59, 8.49, 7.12], "Hf30": [4.67, 6.72, 10.85], "Hf31": [1.92, 1.95, 1.38], "Hf32": [9.55, 1.03, 7.12], "Hf33": [7.17, 3.52, 10.49], "Hf34": [4.58, 7.74, 7.24], "Hf35": [7.5, 0.05, 9.79], "Hf36": [8.48, 0.85, 2.29], "Hf37": [7.74, 6.49, 9.3], "Hf38": [5.11, 1.92, 2.23], "Hf39": [4.42, 10.18, 0.06], "Hf40": [10.28, 4.29, 8.42], "Hf41": [7.05, 3.12, 7.06], "Hf42": [6.4, 0.3, 5.38], "O43": [5.92, 7.19, 5.9], "O44": [7.96, 4.56, 1.71], "O45": [9.86, 8.2, 7.03], "O46": [2.31, 8.97, 3.36], "O47": [3.54, 5.99, 7.27], "O48": [9.78, 6.16, 9.02], "O49": [5.51, 3.45, 0.78], "O50": [1.46, 7.47, 8.39], "O51": [1.8, 4.37, 8.51], "O52": [10.19, 2.38, 1.48], "O53": [0.83, 7.2, 5.14], "O54": [5.82, 8.59, 0.39], "O55": [3.98, 3.45, 3.28], "O56": [5.61, 10.54, 9.31], "O57": [8.08, 6.46, 7.06], "O58": [5.83, 0.27, 1.38], "O59": [9.23, 0.88, 9.25], "O60": [10.29, 5.06, 6.48], "O61": [0.83, 10.07, 7.77], "O62": [8.57, 6.69, 4.64], "O63": [2.51, 3.87, 0.84], "O64": [0.13, 5.12, 1.5], "O65": [9.0, 2.91, 7.6], "O66": [8.76, 10.03, 0.68], "O67": [7.3, 4.57, 8.74], "O68": [1.02, 1.2, 10.51], "O69": [7.99, 1.82, 0.42], "O70": [9.35, 3.62, 10.21], "O71": [10.23, 0.31, 3.19], "O72": [5.78, 4.56, 6.37], "O73": [2.15, 6.3, 10.61], "O74": [7.14, 7.6, 2.54], "O75": [0.38, 8.28, 10.57], "O76": [5.58, 1.7, 6.75], "O77": [7.02, 2.29, 3.01], "O78": [7.91, 10.47, 7.52], "O79": [7.94, 1.5, 5.73], "O80": [4.77, 8.89, 3.0], "O81": [2.9, 8.75, 6.54], "O82": [3.98, 2.82, 8.86], "O83": [4.47, 6.33, 1.99], "O84": [0.94, 2.09, 8.15], "O85": [2.09, 6.49, 2.61], "O86": [7.81, 9.14, 5.25], "O87": [3.59, 5.64, 4.64], "O88": [0.47, 9.8, 5.34], "O89": [3.74, 1.65, 11.16], "O90": [6.23, 7.64, 8.49], "O91": [0.09, 1.95, 5.62], "O92": [8.02, 4.15, 5.43], "O93": [4.16, 5.06, 9.86], "O94": [9.83, 8.37, 2.75], "O95": [8.5, 8.55, 9.11], "O96": [3.12, 0.86, 7.83], "O97": [5.28, 9.72, 6.41], "O98": [4.96, 0.77, 4.01], "O99": [6.61, 2.11, 9.07], "O100": [3.21, 0.46, 2.07], "O101": [6.57, 5.88, 0.04], "O102": [3.09, 3.32, 6.12], "O103": [1.64, 2.03, 3.42], "O104": [3.3, 8.44, 0.77], "O105": [1.22, 4.37, 4.44], "O106": [2.6, 0.41, 5.05], "O107": [7.59, 10.04, 3.11], "O108": [8.67, 7.14, 0.4], "O109": [3.78, 7.56, 9.22], "O110": [6.33, 5.11, 3.8], "O111": [9.38, 3.67, 3.52], "C112": [2.73, 9.84, 9.73]}}, "gap_in_hse06_ev": 5.73, "gap_in_r2scan_ev": 4.53, "levels": [{"charges": "+2/+1", "above_valence_edge_in_hse06_ev": 2.83, "below_conduction_edge_in_hse06_ev": 2.9, "above_valence_edge_in_r2scan_ev": 1.83}, {"charges": "+1/0", "above_valence_edge_in_hse06_ev": 3.09, "below_conduction_edge_in_hse06_ev": 2.64, "above_valence_edge_in_r2scan_ev": 2.29}, {"charges": "0/−1", "above_valence_edge_in_hse06_ev": 3.82, "below_conduction_edge_in_hse06_ev": 1.91, "above_valence_edge_in_r2scan_ev": 2.83}, {"charges": "−1/−2", "above_valence_edge_in_hse06_ev": 3.55, "below_conduction_edge_in_hse06_ev": 2.18, "above_valence_edge_in_r2scan_ev": 2.73}, {"charges": "0/−2", "above_valence_edge_in_hse06_ev": 3.69, "below_conduction_edge_in_hse06_ev": 2.04, "above_valence_edge_in_r2scan_ev": 2.78}], "vertical_levels": [{"from_charge": "+1", "to_charge": "+2", "above_valence_edge_in_hse06_ev": 0.82, "below_conduction_edge_in_hse06_ev": 4.91}, {"from_charge": "+1", "to_charge": "0", "above_valence_edge_in_hse06_ev": 4.39, "below_conduction_edge_in_hse06_ev": 1.34}, {"from_charge": "0", "to_charge": "+1", "above_valence_edge_in_hse06_ev": 1.75, "below_conduction_edge_in_hse06_ev": 3.98}, {"from_charge": "−1", "to_charge": "0", "above_valence_edge_in_hse06_ev": 1.17, "below_conduction_edge_in_hse06_ev": 4.57}, {"from_charge": "−1", "to_charge": "−2", "above_valence_edge_in_hse06_ev": 4.71, "below_conduction_edge_in_hse06_ev": 1.02}, {"from_charge": "−2", "to_charge": "−1", "above_valence_edge_in_hse06_ev": 2.38, "below_conduction_edge_in_hse06_ev": 3.35}], "u_by_charge_in_hse06_ev": {"+1": 0.26, "0": 0.73, "−1": -0.27}, "states_in_hse06": [{"charge": "+2", "unpaired_electrons": 0, "carriers": "on or beside the defect", "lowest_of_the_charges_tried_at_fermi_levels": "below 2.83 eV", "formation_energy_in_r2scan_ev": 4.92, "correction_included_in_hse06_ev": 0.5, "bonds_of_the_added_C": "O at 1.43, O at 1.52, Al at 1.90, Al at 2.22 Å", "new_bonds_between_anions": ["O68–C112 at 1.43 Å", "O89–C112 at 1.52 Å"], "other_minima": [{"uncorrected_energy_over_this_in_hse06_ev": 0.13, "unpaired_electrons": 0}, {"uncorrected_energy_over_this_in_hse06_ev": 0.59, "unpaired_electrons": 2}], "unpaired_electrons_tried_in_either_method": [0, 2], "starts": {"HSE06": 3, "r²SCAN": 17}, "largest_force_ev_per_angstrom": 0.033, "relaxed_positions_of_atoms_that_moved_over_0.15_angstrom": {"Al4": [2.09, 8.25, 10.21], "Al7": [1.55, 0.45, 8.51], "Al11": [3.94, 3.66, 10.43], "Al12": [9.71, 4.21, 1.81], "Al14": [7.42, 6.27, 1.48], "Al16": [0.56, 9.11, 3.39], "Al19": [2.56, 5.93, 8.85], "Al21": [9.51, 8.41, 0.85], "Al23": [1.05, 8.59, 6.39], "Hf32": [9.36, 0.99, 7.07], "Hf38": [5.2, 1.94, 2.38], "O46": [2.29, 9.11, 3.13], "O49": [5.32, 3.17, 0.62], "O50": [1.53, 7.45, 8.54], "O52": [10.33, 2.63, 1.33], "O53": [0.9, 7.02, 5.33], "O61": [0.78, 10.11, 7.38], "O64": [0.19, 5.22, 1.38], "O66": [8.61, 9.93, 0.66], "O68": [0.77, 0.43, 11.1], "O70": [9.28, 3.51, 10.13], "O71": [10.22, 0.47, 3.02], "O73": [2.33, 6.36, 10.66], "O84": [0.98, 2.12, 8.39], "O88": [0.45, 9.7, 5.03], "O89": [2.87, 0.96, 10.45], "O93": [4.16, 5.21, 9.67], "O100": [3.38, 0.7, 2.0], "O101": [6.46, 5.78, 0.05], "O108": [8.54, 7.04, 0.4], "O109": [3.85, 8.19, 9.34], "C112": [2.08, 10.47, 10.16]}}, {"charge": "+1", "unpaired_electrons": 1, "carriers": "on or beside the defect", "lowest_of_the_charges_tried_at_fermi_levels": "above 2.83 eV and below 3.09 eV", "formation_energy_in_r2scan_ev": 6.75, "correction_included_in_hse06_ev": 0.12, "bonds_of_the_added_C": "O at 1.40, Al at 1.89, Al at 2.13, Hf at 2.37 Å", "new_bonds_between_anions": ["O68–C112 at 1.40 Å"], "atoms_with_most_spin": [{"atom": "C112", "spin": 0.64}, {"atom": "O68", "spin": 0.11, "from_the_added_atom_angstrom": 1.4, "bonds": "C at 1.40, Al at 2.00, Hf at 2.07 Å"}], "unpaired_electrons_tried_in_either_method": [1, 3], "starts": {"HSE06": 1, "r²SCAN": 15}, "largest_force_ev_per_angstrom": 0.038, "relaxed_positions_of_atoms_that_moved_over_0.15_angstrom": {"Al4": [2.08, 8.19, 10.23], "Al7": [1.6, 0.45, 8.53], "Al16": [0.56, 9.12, 3.42], "Al21": [9.52, 8.44, 0.86], "Al23": [1.05, 8.59, 6.41], "Hf32": [9.38, 0.98, 7.07], "O50": [1.52, 7.43, 8.54], "O52": [10.43, 2.66, 1.29], "O53": [0.9, 7.03, 5.36], "O61": [0.81, 10.12, 7.4], "O64": [0.12, 5.3, 1.49], "O68": [0.99, 0.55, 11.0], "O71": [10.22, 0.48, 3.03], "O73": [2.27, 6.37, 10.68], "O84": [1.02, 2.12, 8.44], "O88": [0.42, 9.71, 5.07], "O109": [3.83, 8.11, 9.35], "C112": [2.13, 10.33, 10.13]}}, {"charge": "0", "unpaired_electrons": 0, "carriers": "on or beside the defect", "lowest_of_the_charges_tried_at_fermi_levels": "above 3.09 eV and below 3.69 eV", "formation_energy_in_r2scan_ev": 9.04, "bonds_of_the_added_C": "O at 1.53, Al at 1.86, Al at 2.01, Hf at 2.20 Å", "new_bonds_between_anions": ["O68–C112 at 1.53 Å"], "other_minima": [{"uncorrected_energy_over_this_in_hse06_ev": 1.04, "unpaired_electrons": 2}], "unpaired_electrons_tried_in_either_method": [0, 2], "starts": {"HSE06": 2, "r²SCAN": 22}, "largest_force_ev_per_angstrom": 0.034, "relaxed_positions_of_atoms_that_moved_over_0.15_angstrom": {"Al4": [2.03, 8.27, 10.2], "Al7": [1.64, 0.42, 8.61], "Al14": [7.43, 6.27, 1.46], "Al16": [0.55, 9.09, 3.45], "Al21": [9.5, 8.41, 0.87], "Al23": [1.06, 8.57, 6.46], "Hf32": [9.4, 0.96, 7.09], "Hf36": [8.33, 0.79, 2.26], "O52": [10.39, 2.65, 1.32], "O53": [0.89, 7.02, 5.36], "O61": [0.84, 10.13, 7.42], "O64": [0.11, 5.31, 1.47], "O66": [8.62, 9.94, 0.66], "O68": [0.93, 0.57, 10.96], "O71": [10.2, 0.45, 3.04], "O75": [0.26, 8.14, 10.6], "O84": [1.02, 2.09, 8.45], "O88": [0.43, 9.7, 5.09], "O108": [8.54, 7.07, 0.38], "O109": [3.8, 8.06, 9.3], "C112": [2.23, 10.27, 10.15]}}, {"charge": "−1", "unpaired_electrons": 1, "carriers": "on or beside the defect", "formation_energy_in_r2scan_ev": 11.86, "correction_included_in_hse06_ev": 0.1, "bonds_of_the_added_C": "Al at 1.93, Al at 2.08, Hf at 2.23, Hf at 2.42 Å", "atoms_with_most_spin": [{"atom": "C112", "spin": 0.75}], "unpaired_electrons_tried_in_either_method": [1], "starts": {"HSE06": 1, "r²SCAN": 12}, "largest_force_ev_per_angstrom": 0.046, "relaxed_positions_of_atoms_that_moved_over_0.15_angstrom": {"Al6": [9.59, 2.13, 10.6], "Al7": [0.9, 0.59, 9.11], "Al16": [0.56, 9.03, 3.6], "Al17": [2.58, 2.66, 7.76], "Al23": [1.06, 8.59, 6.57], "Al24": [0.85, 0.85, 4.35], "Hf31": [1.9, 1.78, 1.12], "Hf32": [9.58, 1.05, 6.91], "Hf33": [7.02, 3.56, 10.45], "Hf40": [10.32, 4.16, 8.48], "O50": [1.52, 7.38, 8.5], "O53": [0.87, 7.08, 5.31], "O59": [9.47, 0.85, 9.37], "O61": [0.75, 10.03, 7.64], "O67": [7.14, 4.56, 8.69], "O68": [0.82, 2.17, 10.21], "O70": [9.09, 3.78, 10.25], "O84": [0.9, 1.97, 7.81], "O91": [0.0, 1.93, 5.42], "O103": [1.69, 2.04, 3.27], "O109": [3.85, 8.02, 9.32], "O111": [9.38, 3.83, 3.48], "C112": [2.2, 10.31, 10.35]}}, {"charge": "−2", "unpaired_electrons": 0, "lowest_of_the_charges_tried_at_fermi_levels": "above 3.69 eV", "formation_energy_in_r2scan_ev": 14.59, "correction_included_in_hse06_ev": 0.45, "bonds_of_the_added_C": "Al at 1.90, Al at 2.03, Hf at 2.16, Hf at 2.21 Å", "unpaired_electrons_tried_in_either_method": [0], "starts": {"HSE06": 1, "r²SCAN": 7}, "largest_force_ev_per_angstrom": 0.029, "relaxed_positions_of_atoms_that_moved_over_0.15_angstrom": {"Al4": [2.05, 8.32, 10.25], "Al6": [9.57, 2.11, 10.59], "Al7": [0.97, 0.58, 9.13], "Al14": [7.44, 6.3, 1.47], "Al16": [0.55, 9.02, 3.62], "Al17": [2.59, 2.67, 7.74], "Al24": [0.84, 0.84, 4.35], "Hf31": [1.88, 1.66, 1.04], "Hf32": [9.6, 1.04, 6.95], "Hf33": [7.0, 3.55, 10.45], "Hf40": [10.34, 4.12, 8.52], "O52": [10.01, 2.33, 1.47], "O53": [0.88, 7.05, 5.32], "O59": [9.45, 0.85, 9.35], "O67": [7.12, 4.55, 8.68], "O68": [0.78, 2.23, 10.18], "O70": [9.06, 3.78, 10.27], "O75": [0.28, 8.08, 10.6], "O84": [0.92, 1.96, 7.81], "O91": [0.01, 1.92, 5.43], "O96": [3.27, 0.92, 7.73], "O100": [3.36, 0.49, 2.1], "O103": [1.69, 2.0, 3.26], "O109": [3.83, 8.05, 9.32], "O111": [9.39, 3.83, 3.48], "C112": [2.18, 10.34, 10.42]}}]}